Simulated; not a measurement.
{"formula": "HgPuH2Cl8", "space_group": "P-1", "property": "effective masses", "method": {"name": "r²SCAN+rVV10 without spin–orbit coupling or phonons, as the bare bands' conductivity masses, averaged over each edge's carriers at 300 K", "program": "The DFT code and BoltzTraP2 26.3.1"}, "notes": ["A carrier's mass is the harmonic mean over directions.", "The distance to the next band is the least at one k-point, among the states within 0.1 eV of the edge.", "A density-of-states mass is that of one band with both spins which would hold as many carriers.", "The moments are held in their order, which a real crystal may have lost at 300 K. Another order, even of nearly the same energy, can halve or double a heavy mass.", "Values are capped at 50 mₑ. A heavier mass is only rough, and the interpolation's noise can make it far too light.", "In reality an actinide's 5f bands are much changed by spin–orbit coupling and by correlation, which are left out, so the figures for any edge that is made of them are only a rough guide.", "Coordinates of k are in the reciprocal axes of the conventional cell.", "The remaining notes are on the crystal's structure and ground state.", "A partly filled 5f shell has several states in r²SCAN, and a calculation can end in one that is up to 0.1 eV per atom above the lowest, with another gap and another ranking of the magnetic orders.", "r²SCAN puts the filled 5f levels of plutonium too high and the empty ones too low, so the real gap may be much wider than r²SCAN's, as it was by 1.5 to 2 eV in our tests of three dioxides.", "r²SCAN+rVV10 can choose the wrong magnetic order, or give one to a crystal that really has none."], "caution": "Some of these results are doubtful; see the notes after them.", "structure": {"cell": {"a": 6.11, "b": 6.464, "c": 7.617, "alpha": 90.03, "beta": 90.21, "gamma": 87.82}, "sites": [["Hg", "1a", 0, 0, 0], ["Pu", "1b", 0, 0, 0.5], ["H", "2i", 0.2655, 0.3427, 0.1896], ["Cl", "2i", 0.2411, 0.8231, 0.2518], ["Cl", "2i", 0.245, 0.8345, 0.7539], ["Cl", "2i", 0.246, 0.3103, 0.471], ["Cl", "2i", 0.2666, 0.3426, 0.0166]], "relaxed_in": "r²SCAN+rVV10", "starting_structure": "a calculated one from the Alexandria database"}, "values": {"electron_mass_mₑ": "over 50", "electron_masses_by_direction_mₑ": {"at 19° from c": "over 50", "at 14° from [1−10]": "over 50", "at 23° from [110]": "over 50"}, "electron_density_of_states_mass_mₑ": 16, "effective_density_of_conduction_states_at_300_K_per_cm3": 1.7e+21, "conduction_bottom_at": "zone-boundary point k = (0, 0, 0.5)", "distance_to_the_next_conduction_band_of_its_spin_eV": 0.29, "distance_to_the_conduction_bottom_of_the_other_spin_eV": 1.05, "hole_mass_mₑ": 7.8, "hole_masses_by_direction_mₑ": {"at 16° from [10−1]": 5.0, "at 6° from [1−11]": 9.9, "at 20° from [111]": 12}, "hole_density_of_states_mass_mₑ": 5.9, "effective_density_of_valence_states_at_300_K_per_cm3": 3.6e+20, "valence_top_at": "zone-boundary point k = (0.5, 0, −0.5)", "distance_to_the_next_valence_band_of_its_spin_eV": 0.0, "distance_to_the_valence_top_of_the_other_spin_eV": 0.3}, "ground_state": {"method": "r²SCAN+rVV10", "program": "dft", "energy_above_hull_meV_per_atom": 44, "magnetic_order": "ferromagnetic", "kind_of_order_is_decided_in_this_method": false}, "notes_on_the_results": {"notes": ["Electrons, whose edge lies at the zone-boundary point k = (0, 0, 0.5): 78 mₑ at 19° from c, 360 at 14° from [1−10] and 670 at 23° from [110], with a harmonic mean of 180. Their density-of-states mass, that of one band with both spins which would hold as many carriers as all their valleys do, is 16.3 mₑ. At the edge's own wavevector, the next band of its spin lies 0.42 eV higher. Among the states within 0.1 eV of the edge, that vertical distance falls to about 0.29 eV. The other spin's edge lies about 1.05 eV higher.", "HSE06 puts the conduction bottom near k = (0.25, 0.25, −0.33), so the electrons' masses may differ from these.", "The gap of these bands, 1.18 eV, is well under HSE06's, 2.47, so their edges may be other states than the real ones, or have other shapes.", "The remaining notes are on the crystal's structure and ground state.", "The ground state's moments on plutonium are the spins alone, without the orbital moments that spin–orbit coupling brings. The real moments on plutonium, and their order, may be quite different, or they may vanish.", "The magnetic order is undecided, since the lowest states are too close to rank with confidence."], "on_the_method": {"known_error": "We have no test on magnets or on bands as narrow as its electrons' and holes', whose masses depend strongly on the functional, and whose real carriers often hop as small polarons."}}, "run_times": {"this_property": ["r²SCAN+rVV10 single point with band energies, 5 runs (12 atoms, 144 k-points, spin-polarised): from 46 s (bands at 156 k-points) to 2.5 min (bands at 320 k-points) on 16 vCPUs, summing to 5.9 min.", "BoltzTraP2, band interpolation and Boltzmann transport (12 atoms, 8 bands, 506 irreducible k-points): 8 s on 4 vCPUs (AMD EPYC).", "Together these used 94 vCPU-minutes."]}}